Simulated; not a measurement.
{"formula": "CsNaMg2Sb2", "space_group": "P4mm", "property": "orbital make-up of the electronic states", "method": {"name": "r²SCAN+rVV10, with Löwdin's projections of the states", "program": "our DFT code", "known_error": "In our tests on 61 crystals, our DFT code and VASP agreed within 0.05 eV on a centre and 1 point on a share nine times in ten, but another choice of orbitals often changes a share by 10 to 60% of itself, and typically moves a centre by 0.1 eV, or by 0.3 for an early metal's d and 0.7 for a metal's p."}, "notes": ["Our DFT code projects the states on free atoms' orbitals, made orthogonal by Löwdin's method, and our own script averages over energy, so counts and shares are approximate.", "A shell's centre is the mean energy of the middle 80% of its filled states, over all its element's atoms, and its marks are the means around their 10% and 90% points. Its count includes its share of the bonds, so a formally empty shell has one too.", "Energies are from the valence-band top, and states are counted down to −17 eV. A shell may have gaps between its marks, so its centre is a mean and needn't be a level. Weight in a distant band can pull a mark far out, and the centre too.", "The shares of the highest filled and the lowest empty state are means over any states that are degenerate with them. Those within 0.3 eV can differ, since a flatter band nearby can outweigh that state.", "The empty d shell of Cs isn't projected on, so the other atoms' shares take in part of that weight.", "These states are calculated without spin–orbit coupling, which would split Cs 5p and Sb 5p.", "The remaining notes are on the crystal's structure and ground state.", "The gap in r²SCAN+rVV10 is typically 20 to 30% too narrow, by our tests.", "With spin–orbit coupling a gap in r²SCAN+rVV10 is usually too narrow, so it needn't be nearer the real one than the gap without."], "caution": "Some of these results are doubtful; see the notes after them.", "values": {"filled_shells": {"Cs 5p": {"electrons_per_atom": 6.0, "centre_eV": -9.26, "lower_mark_eV": -9.6, "upper_mark_eV": -8.6}, "Sb 5s": {"electrons_per_atom": 1.8, "centre_eV": -8.42, "lower_mark_eV": -9.4, "upper_mark_eV": -6.1}, "Sb 5p": {"electrons_per_atom": 4.8, "centre_eV": -1.49, "lower_mark_eV": -3.2, "upper_mark_eV": -0.4}}, "shares_within_0.3_eV_of_the_valence_band_top_percent": {"Sb 5p": 95, "the rest": 5}, "shares_within_0.3_eV_of_the_conduction_band_bottom_percent": {"Sb 5s": 14, "Sb 5p": 8, "the rest": 79}, "shares_of_the_highest_filled_state_percent": {"Sb 5p": 97, "the rest": 3}, "shares_of_the_lowest_empty_state_percent": {"Sb 5s": 25, "Sb 5p": 2, "the rest": 73}}, "structure": {"cell": {"a": 4.727, "c": 9.102}, "sites": [["Cs", "1a", 0, 0, 0], ["Na", "1b", 0.5, 0.5, 0.3539], ["Mg", "2c", 0.5, 0, 0.6214], ["Sb", "1a", 0, 0, 0.4273], ["Sb", "1b", 0.5, 0.5, 0.7978]], "relaxed_in": "r²SCAN+rVV10", "starting_structure": "a calculated one from the Open Quantum Materials Database"}, "ground_state": {"method": "r²SCAN+rVV10", "program": "our DFT code", "energy_above_hull_meV_per_atom": 36, "magnetic_order": "none"}, "notes_on_the_results": {"notes": ["The highest energy at which Cs 5p holds most of the states is −9.05 eV, with no empty range between that and the next filled states.", "The rest of the states lies in shells that aren't named, such as most elements' outer s, or in no orbital, as between the atoms. At the conduction-band bottom it is so large that the named shells are a poor description. Most metals' empty p shells aren't projected on, so their neighbours' counts and shares take in part of that weight."]}, "run_times": {"this_property": ["Our DFT code, r²SCAN+rVV10 single point with density of states (6 atoms, 108 k-points, 864-point k-mesh for the density of states): 18 s on 16 vCPUs (Intel Xeon)."]}}